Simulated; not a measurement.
{"formula": "Nb4InC2Bi", "space_group": "P-6m2", "property": "relaxed structure and formation energy", "method": {"name": "r²SCAN", "program": "dft", "known_error": "On alloys and other crystals with few anions or none in our tests, it missed measured formation enthalpies by 0.05 eV per atom and volumes by 1.5% on average. Its competing phases and elements may have used any of our builds. Put on one zero, their energies agreed within 0.13 meV per atom in nine of ten, but about one magnetic run in fifty ended in another state."}, "notes": ["A learned potential took the relaxation's first steps, and DFT finished it. No distortion of lower symmetry was looked for, except any that an order of spins or orbitals brings, so the crystal may be unstable against one.", "The values with spin–orbit coupling rest on a further run, with no atom moved. All the others leave it out.", "The hull is built from a list of measured and predicted phases of these elements, in the same method. Most of those were relaxed by a learned potential and then loosely by DFT, which in a few left the potential's cell as it was.", "In our tests the cohesive energies of 22 transition metals missed by 0.4 eV per atom on average, and a compound carries its elements' errors in proportion.", "Without spin–orbit coupling, which lowers free atoms of Tl, Pb, Bi and Po, the cohesive energy is too high.", "The states at the Fermi level are averaged over about 0.1 eV.", "A label such as Nb1 counts that element's sites, in the structure's order.", "Our list of phases has no other structure of this formula, so none was compared."], "structure": {"cell": {"a": 3.294, "c": 13.887}, "sites": [["Nb", "2g", 0, 0, 0.3321], ["Nb", "2h", "1/3", "2/3", 0.1701], ["In", "1a", 0, 0, 0], ["C", "2i", "2/3", "1/3", 0.2513], ["Bi", "1d", "1/3", "2/3", 0.5]], "relaxed_in": "r²SCAN", "before_relaxation": {"source": "a calculated one from the Open Quantum Materials Database", "space_group": "P-6m2", "cell": {"a": 3.294, "c": 14.084}, "sites": [["Nb", "2g", 0, 0, 0.3308], ["Nb", "2h", "1/3", "2/3", 0.1687], ["In", "1a", 0, 0, 0], ["C", "2i", "2/3", "1/3", 0.2499], ["Bi", "1d", "1/3", "2/3", 0.5]]}}, "values": {"formation_energy_eV_per_atom": -0.382, "energy_above_hull_meV_per_atom": 102, "cohesive_energy_eV_per_atom": 6.09, "band_gap_eV": 0.0, "states_at_fermi_level_per_eV_per_atom": 0.42, "unenhanced_sommerfeld_coefficient_mJ_per_K2_per_mol_of_atoms": 0.99, "density_g_per_cm3": 9.16, "volume_Å3_per_atom": 16.31, "magnetic_order": "none", "formation_energy_with_spin_orbit_eV_per_atom": -0.373, "band_gap_with_spin_orbit_eV": 0.0, "states_at_fermi_level_with_spin_orbit_per_eV_per_atom": 0.42, "dimensions_of_bonding": 3, "is_polar": false, "nearest_neighbours_Å": {"Nb–C": 2.21, "Nb–Bi": 3.01, "Nb–In": 3.03}, "neighbours": {"Nb1": "3 C at 2.21 Å, 9 Nb (3 at 2.95 and 6 at 3.29 Å) and 3 Bi at 3.01 Å", "Nb2": "3 C at 2.21 Å, 9 Nb (3 at 2.95 and 6 at 3.29 Å) and 3 In at 3.03 Å", "In": "6 Nb at 3.03 Å and 6 In at 3.29 Å [anticuboctahedron]", "C": "6 Nb at 2.21 Å [CNb₆ octahedron, angles 84 to 96°]", "Bi": "6 Nb at 3.01 Å and 6 Bi at 3.29 Å [anticuboctahedron]"}, "lowest_mixture_of_other_formulas": [{"formula": "Nb2InC", "space_group": "P6_3/mmc", "share_of_atoms": 0.5, "formation_energy_eV_per_atom": -0.525, "structure_is_from": "the Materials Project"}, {"formula": "Nb2C", "space_group": "Pnma", "share_of_atoms": 0.375, "formation_energy_eV_per_atom": -0.591, "structure_is_from": "the Materials Project"}, {"formula": "Bi", "share_of_atoms": 0.125}], "energy_above_that_mixture_meV_per_atom": 102}, "notes_on_the_results": {"notes": ["Through its 3 C, each Nb shares edges with 3 Nb, and corners with 9 Nb (Nb–C–Nb 96 to 180°). That count leaves out In and Bi.", "The formation energy is relative to bcc Nb, tetragonal In, graphite and rhombohedral Bi.", "No lower state came from starting with parallel or opposed spins."]}, "run_times": {"relaxation_and_ground_state": ["The learned potential PET-MAD, first guess at the structure, which DFT may not use (8 atoms): 15 s on 4 vCPUs (Intel Xeon).", "r²SCAN single point, 10 runs (8 atoms): from 7 s (324 k-points, light settings) to 20 s (900 k-points) on 4 vCPUs, summing to 1.8 min.", "r²SCAN single point, 3 runs (16 atoms, spin-polarised, light settings): from 12 s (242 k-points) to 19 s (288 k-points) on 16 vCPUs (AMD EPYC), summing to 46 s.", "r²SCAN relaxation (8 atoms, 363 k-points, 8 steps): 14 s on 4 vCPUs (AMD EPYC).", "r²SCAN relaxation (8 atoms, 900 k-points, 4 steps): 13 s on 16 vCPUs (AMD EPYC).", "r²SCAN single point with band energies (8 atoms, 432 k-points, bands at 150 k-points): 44 s on 4 vCPUs (Intel Xeon).", "r²SCAN single point with density of states (8 atoms, 243 k-points, 1,944-point k-mesh for the density of states): 18 s on 4 vCPUs (Intel Xeon).", "r²SCAN+SOC single point with density of states (8 atoms, 243 k-points, 1,944-point k-mesh for the density of states): 21 s on 16 vCPUs (AMD EPYC).", "Together these used 35 vCPU-minutes."]}}